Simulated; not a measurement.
{"formula": "BaS", "space_group": "Fm-3m", "property": "the gap in a hybrid whose exact exchange follows the crystal's screening at every distance", "method": {"name": "a range-separated dielectric-dependent hybrid, starting from the crystal as relaxed in r²SCAN+rVV10", "program": "dft", "run_in": "DD-RSH-CAM with spin–orbit coupling", "in_general": "DD-RSH-CAM (Chen et al., 2018, Phys. Rev. Materials 2, 073803) has full exact exchange at short range, and at long range a share 1/ε∞, by r²SCAN. Elements beyond Ni bring spin–orbit coupling, except beside some lanthanides. Zero-point motion is omitted. On 37 semiconductors without O or Cu, at measured cells, its mean error was 0.16 eV, and plain HSE06's 0.22. Many oxides' gaps are 0.5 to 1 eV too wide. The DFT code gives the permittivity, the screening and the levels. Our own scripts fit the range, and find the band edges, taking levels between the k-mesh's points from a like hybrid of shorter range."}, "notes": ["The share at long range is the inverse of the electronic permittivity, which by perturbation theory in r²SCAN is 4.41."], "values": {"band_gap_by_DD-RSH-CAM_in_eV": 3.84, "excess_of_the_least_direct_gap_over_the_band_gap_by_DD-RSH-CAM_in_eV": 0.1, "electronic_permittivity_by_r²SCAN": 4.41, "inverse_range_of_the_screening_in_Å⁻¹": 1.22}, "structure": {"cell": {"a": 6.392}, "sites": [["Ba", "4a", 0, 0, 0], ["S", "4b", 0.5, 0.5, 0.5]], "relaxed_in": "r²SCAN+rVV10", "starting_structure": "a measured one from the Crystallography Open Database"}, "notes_on_the_results": {"notes": ["The DFT code calculated the crystal as relaxed in r²SCAN+rVV10, with no atom moved, and made its orbitals self-consistent in the dielectric-dependent hybrid DD-RSH-CAM. Here its share of exact exchange falls from 100% at short range to 22.7% at long range, and the rest is PBE's. The share is half way down when two electrons are 0.39 Å apart.", "The inverse range, μ = 1.22 Å⁻¹, is fitted to the screening, as calculated at 282 wavevectors in the random-phase approximation on r²SCAN's bands.", "Band gap in DD-RSH-CAM, with spin–orbit coupling: 3.84 eV, indirect, from Γ to X. The least direct gap is 3.93 eV, at X. Without the coupling the band gap is 3.89 eV."]}, "run_times": {"this_calculation": ["r²SCAN DFPT permittivity and Born charges with their ground state (2 atoms, 6×6×6 k-mesh, 6×6×6 k-mesh for the field's response in a reduced basis): 13 s on 4 vCPUs (Intel Xeon).", "RPA@r²SCAN dielectric matrix at one q-point with its ground state (2 atoms, 2×2×2 k-mesh, 586 empty bands, 150 eV screening cutoff): 3 s on 4 vCPUs (Intel Xeon).", "DD-RSH-CAM single point (2 atoms, 5×5×5 k-mesh): 5 s on 16 vCPUs (Intel Xeon).", "DD-RSH-CAM's screened stand-in single point with band energies (2 atoms, 5×5×5 k-mesh, bands at 3 k-points): 8 s on 16 vCPUs (Intel Xeon).", "r²SCAN+SOC single point with band energies (2 atoms, 5×5×5 k-mesh, with a search for the band edges over many further k-points): 6 s on 4 vCPUs (Intel Xeon).", "DD-RSH-CAM+SOC single point (2 atoms, 5×5×5 k-mesh): 27 s on 16 vCPUs (Intel Xeon).", "DD-RSH-CAM's screened stand-in+SOC single point with band energies (2 atoms, 5×5×5 k-mesh, bands at 1 k-point): 17 s on 16 vCPUs (Intel Xeon).", "Together these used 17 vCPU-minutes."]}}